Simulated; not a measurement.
{"formula": "SiH2Br2", "space_group": "Fdd2", "property": "spin–orbit splittings at the band edges", "method": {"name": "r²SCAN with spin–orbit coupling", "program": "dft", "known_error": "In our tests on 11 semiconductors with no atom heavier than tellurium, r²SCAN's split-off energies were typically 5% under the measured ones (in Carrier and Wei, arXiv:cond-mat/0403409), while its gaps are usually too narrow, and its spin splittings have had only one test against measurement (Sakano et al., arXiv:1205.3005)."}, "notes": ["The bands, and so the gap, were made self-consistent with spin–orbit coupling, with no atom moved.", "Coordinates of k are in the reciprocal axes of the conventional cell.", "The remaining notes are on the crystal's structure and ground state.", "In a crystal of molecules, the gap in r²SCAN+rVV10 was typically 35 to 45% narrower than by G₀W₀ in our tests."], "caution": "The crystal's structure or ground state is in some doubt; see the notes after the results.", "values": {"r²SCAN_gap_without_the_coupling_eV": 5.14, "r²SCAN_gap_with_the_coupling_eV": 5.08, "valence_top_at": "Γ", "conduction_bottom_at": "near k = (0.58, 0, 0)", "valence_spin_splitting_meV": 0, "valence_spin_splitting_coefficient_α_eV_Å": 0.08, "conduction_spin_splitting_meV": 16}, "structure": {"cell": {"a": 13.23, "b": 15.356, "c": 4.506}, "sites": [["Si", "8a", 0, 0, 0], ["H", "16b", 0.01, 0.0806, 0.8262], ["Br", "16b", 0.1127, 0.2373, 0.5308]], "relaxed_in": "r²SCAN+rVV10", "starting_structure": "a calculated one, made by putting other elements into a structure from the Materials Project or the Crystallography Open Database and relaxing it with the learned potential PET-OMat"}, "ground_state": {"method": "r²SCAN+rVV10", "program": "dft", "energy_above_hull_meV_per_atom": 13, "magnetic_order": "none"}, "notes_on_the_results": {"notes": ["Without the coupling, neither edge is a threefold level that lies clear of the other bands, so no split-off energy is given.", "Spins at the valence edge: the band's two branches lie within 1 meV of each other. Near Γ they part by 2αk, with a linear coefficient α of 0.08 eV Å along [1 0 0], 0.05 along [0 1 0], and next to nothing at right angles to both. The spins circle round the point at right angles to k, in Rashba's pattern. Their component along any one axis makes up at most 72% of their squared length, with each direction of k weighted by its splitting squared. Rashba's pattern makes up 95% of the spins' squared length, with the same weights.", "Spins at the conduction edge: the band's two branches lie 16 meV apart. The edge lies 0.198 Å⁻¹ from the zone-boundary point k = (1, 0, 0), where time reversal makes them meet, and 175 meV lower than the band there. That is more than the splitting, so the edge has been moved by something else, and no linear coefficient describes it.", "The remaining notes are on the crystal's structure and ground state.", "The crystal's relaxation moved far from the starting structure.", "The crystal lies 13 meV per atom above another structure of this formula, one from our own calculations in space group Ama2."]}, "run_times": {"this_property": ["r²SCAN single point, 2 runs (10 atoms): 8 s (45 k-points) and 19 s (192 k-points) on 4 vCPUs (Intel Xeon).", "r²SCAN single point with band energies, 2 runs (10 atoms, 45 k-points): 17 s (bands at 36 k-points) and 22 s (bands at 73 k-points) on 4 vCPUs (Intel Xeon).", "r²SCAN+SOC single point with band energies (10 atoms, 45 k-points, with a search for the band edges over many further k-points): 29 s on 16 vCPUs (Intel Xeon).", "Together these used 12 vCPU-minutes."]}}